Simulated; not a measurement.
{"formula": "SrCaYBiO6", "space_group": "P222", "property": "orbital make-up of the electronic states", "method": {"name": "r²SCAN, with Löwdin's projections of the states", "program": "our DFT code", "known_error": "In our tests on 61 crystals, our DFT code and VASP agreed within 0.05 eV on a centre and 1 point on a share nine times in ten, but another choice of orbitals often changes a share by 10 to 60% of itself, and typically moves a centre by 0.1 eV, or by 0.3 for an early metal's d and 0.7 for a metal's p."}, "notes": ["Our DFT code projects the states on free atoms' orbitals, made orthogonal by Löwdin's method, and our own script averages over energy, so counts and shares are approximate.", "A shell's centre is the mean energy of the middle 80% of its filled states, over all its element's atoms, and its marks are the means around their 10% and 90% points. Its count includes its share of the bonds, so a formally empty shell has one too.", "What a shell has below the lowest energy that is counted, as in the 2s bands of N, O and F, is left out, so its count can be short.", "Energies are from the valence-band top, and states are counted down to −12 eV, or −17 for Bi 6s. A shell may have gaps between its marks, so its centre is a mean and needn't be a level. Weight in a distant band can pull a mark far out, and the centre too.", "The shares of the highest filled and the lowest empty state are means over any states that are degenerate with them. Those within 0.3 eV can differ, since a flatter band nearby can outweigh that state.", "The rest of the states lies in shells that aren't named, such as most elements' outer s, or in no orbital, as between the atoms. Most metals' empty p shells aren't projected on, so their neighbours' counts and shares take in part of that weight.", "The empty d shells of Sr and Ca are projected on for the shares, and not for the counts.", "The d shells of Sr, Ca and Y are wide enough to take in part of the neighbours' states, so their weight in the filled states can be too high.", "These states are calculated without spin–orbit coupling, which would split Bi 6p.", "The remaining notes are on the crystal's structure and ground state.", "The gap in r²SCAN is typically 20 to 30% too narrow, by our tests."], "caution": "The crystal's structure or ground state is in some doubt; see the notes after the results.", "structure": {"cell": {"a": 8.361, "b": 8.344, "c": 8.33}, "sites": [["Sr", "1a", 0, 0, 0], ["Sr", "1b", 0.5, 0, 0], ["Sr", "1d", 0, 0, 0.5], ["Sr", "1h", 0.5, 0.5, 0.5], ["Ca", "1c", 0, 0.5, 0], ["Ca", "1e", 0.5, 0.5, 0], ["Ca", "1f", 0.5, 0, 0.5], ["Ca", "1g", 0, 0.5, 0.5], ["Y", "4u", 0.2503, 0.2525, 0.7494], ["Bi", "4u", 0.2499, 0.2533, 0.2508], ["O", "4u", 0.0074, 0.2183, 0.2964], ["O", "4u", 0.2186, 0.4925, 0.3149], ["O", "4u", 0.3084, 0.2018, 0.4911], ["O", "4u", 0.1964, 0.301, 0.0087], ["O", "4u", 0.2726, 0.0088, 0.1971], ["O", "4u", 0.4915, 0.2961, 0.198]], "relaxed_in": "r²SCAN", "starting_structure": "a calculated one from the Materials Project"}, "values": {"filled_shells": {"Y 4d": {"electrons_per_atom": 1.3, "centre_eV": -2.05, "lower_mark_eV": -3.7, "upper_mark_eV": -0.8}, "Bi 6s": {"electrons_per_atom": 0.9, "centre_eV": -8.05, "lower_mark_eV": -8.6, "upper_mark_eV": -7.9}, "Bi 6p": {"electrons_per_atom": 1.1, "centre_eV": -3.51, "lower_mark_eV": -3.8, "upper_mark_eV": -2.9}, "O 2p": {"electrons_per_atom": 5.1, "centre_eV": -1.37, "lower_mark_eV": -3.5, "upper_mark_eV": -0.3}}, "shares_within_0.3_eV_of_the_valence_band_top_percent": {"O 2p": 96, "Sr 4d": 1, "Ca 3d": 1, "Y 4d": 1, "the rest": 2}, "shares_within_0.3_eV_of_the_conduction_band_bottom_percent": {"O 2p": 42, "Bi 6s": 32, "Y 4d": 14, "Ca 3d": 2, "Sr 4d": 1, "the rest": 9}, "shares_of_the_highest_filled_state_percent": {"O 2p": 97, "Y 4d": 1, "the rest": 2}, "shares_of_the_lowest_empty_state_percent": {"O 2p": 39, "Bi 6s": 33, "Y 4d": 18, "Ca 3d": 1, "Sr 4d": 1, "the rest": 7}}, "ground_state": {"method": "r²SCAN", "program": "our DFT code", "energy_above_hull_meV_per_atom": 33, "magnetic_order": "none"}, "notes_on_the_results": {"notes": ["The remaining notes are on the crystal's structure and ground state.", "The crystal's relaxation moved far from the starting structure.", "Another structure of this formula, one from the Materials Project in space group P-1, lies 30 meV per atom below the crystal."]}, "run_times": {"this_property": ["Our DFT code, r²SCAN single point with density of states, 2 runs (40 atoms, 3×3×3 k-mesh, 7×7×7 k-mesh for the density of states): 3.4 to 4.7 min each on 16 vCPUs (Intel Xeon).", "Of these, the runs added for the analysis of the shells (methods run: r²SCAN) used 55 vCPU-minutes.", "Of these, the runs added for the analysis of the band edges (methods run: r²SCAN) used 75 vCPU-minutes.", "A calculation may also rest on runs that weren't added for it."]}}